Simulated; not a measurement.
{"material": "amorphous Al₀.₉Zn₀.₁O₁.₄₅ on monolayer WS₂", "family": "amorphous insulators on monolayer channels", "design": {"channel": "WS2", "host": "Al", "guest": "Zn", "share": 0.1, "nitrogen": 0}, "what": "one periodic stack of amorphous Al₀.₉Zn₀.₁O₁.₄₅ and monolayer WS₂, with two interfaces", "formula": "Al50W12Zn6H8O85S24", "method": "A stack is periodic, with one perfect trigonal prismatic sheet of 12 formula units between the two faces of a film of the insulator. The film was melted and quenched alone by the learned potential PET-MAD, with every mass set to 25 u, and four hydrogens on each face, which extra anions balance (two H₂O in an oxide). Restraints kept it within 21 Å, the anions apart, and each hydrogen on an anion near its face. That potential, with D3's dispersion, laid the sheet on the film and set the stack's height. Then r²SCAN+rVV10 relaxed its atoms for up to about eight steps at Γ, and r²SCAN at one other k-point lined up the sheet and the film's middle by the potentials at their atoms. The insulator's edges are medians over 6 cells of the glass alone, which PET-MAD quenched and r²SCAN relaxed. They are from PBE0 with 1/ε∞ of exact exchange, in one snapshot of PET-MAD's zero-point and 300 K vibrations. The sheet is cut from the 2H crystal, as r²SCAN+rVV10 relaxes that. Its edges are the free sheet's in HSE06, each moved as spin–orbit coupling moves r²SCAN's. The code is our DFT code, but for the crystal, the spin–orbit shifts and the glass's ε∞, which are VASP's.", "check_against_measurements": {"summary": "This method failed its check, against 20 barriers for holes by photoemission on MoS₂ and WS₂ of one or more layers. A change of insulator was 1.31 eV off (root mean square), where 0.5 was allowed and predicting no change gives 1.28. The values were 1.0 eV off, and the worst, one each of TiO₂ and ZnO, 2.5 eV. Three changes of channel on silica were 0.95 eV off, against 0.57. Six conduction edges by internal photoemission were from 0.4 eV too low to 1.4 eV too high. These figures are from before hydrogen was tethered to the anions in the melt. The channel's gap, which the barrier for electrons subtracts, is unchecked, as are the density, the permittivity and the bonds.", "properties": {}}, "caveats": ["The barriers rest on the dipoles of the film's faces, which the potential and the assumed amount of hydrogen set, and the standard errors leave that out. The potential feels no long-range field, and nothing keeps a film unpolarised. So a stack's barriers are for the film's middle, between faces whose own can differ by 2 eV. An insulator that is grown on a sheet may meet it quite differently, and its screening of the sheet's gap isn't included.", "A stack has a gap if r²SCAN gives it over 0.3 eV at its one k-point. The others are averaged in, and the mean is unsound if they are the majority.", "By our own rule, a cell is partly crystallised if its cations' strongest Bragg peak is over half a perfect crystal's. Glassy ones have 0.15 to 0.4 of it, and some lie between.", "The hybrid's gaps of these glasses can miss those of real films by about 2 eV either way. Silica's is 9.9 eV against a measured 8.9 (Afanas'ev and Stesmans, 2000).", "The quick quench leaves defects in some films, such as molecules of water, or silicon with under four anions."], "against_photoemission": "This very pair wasn't compared. In the check's Al₂O₃ on monolayer WS₂, the barrier for holes is 0.32 eV above one group's measured value. This design may miss by another amount.", "this_stack": {"electron_barrier_ev": 1.841, "hole_barrier_ev": 2.89, "r2scan_gap_at_one_k_point_ev": 2.416}, "mean_of_all_stacks": {"electron_barrier_ev": 1.627, "hole_barrier_ev": 3.103, "percent_with_a_gap": 100.0}, "partly_crystallised": false, "strongest_bragg_peak_of_the_cations": 0.212, "closest_pair_across_without_hydrogen": {"atoms": "S–O", "angstrom": 3.01}, "hydrogens_on_no_anion": 0, "quench_ps": 13.8, "structure_from_learned_potential": {"lattice_angstrom": [[10.97, 0.0, 0.0], [-5.485, 9.5, 0.0], [0.0, 0.0, 24.222]], "sites_fractional": [["W", 0.1661, 0.6748, 0.0553], ["S", 0.8318, 0.3401, 0.9915], ["S", 0.8328, 0.3426, 0.1207], ["W", 0.3323, 0.0082, 0.0564], ["S", 0.9993, 0.6738, 0.9901], ["S", 0.9996, 0.6755, 0.1185], ["W", 0.166, 0.1749, 0.0564], ["S", 0.8315, 0.8412, 0.9908], ["S", 0.8367, 0.8433, 0.1183], ["W", 0.331, 0.5073, 0.0569], ["S", 0.9999, 0.1753, 0.9913], ["S", 0.999, 0.1746, 0.1211], ["W", 0.4985, 0.8417, 0.0567], ["S", 0.1661, 0.5075, 0.9914], ["S", 0.1647, 0.5089, 0.121], ["W", 0.4988, 0.3413, 0.0568], ["S", 0.1687, 0.0108, 0.9904], ["S", 0.1649, 0.0071, 0.1205], ["W", 0.666, 0.675, 0.056], ["S", 0.3329, 0.3424, 0.9926], ["S", 0.3325, 0.3414, 0.1215], ["W", 0.833, 0.0089, 0.0557], ["S", 0.4982, 0.6751, 0.9926], ["S", 0.4982, 0.6741, 0.1207], ["W", 0.6659, 0.1745, 0.0567], ["S", 0.3335, 0.8428, 0.9917], ["S", 0.3314, 0.8411, 0.1208], ["W", 0.8328, 0.5079, 0.0554], ["S", 0.4998, 0.1748, 0.9925], ["S", 0.499, 0.1748, 0.1213], ["W", 0.0012, 0.8423, 0.0542], ["S", 0.6646, 0.5077, 0.9918], ["S", 0.6676, 0.5094, 0.1205], ["W", 0.9991, 0.3413, 0.0563], ["S", 0.6646, 0.0076, 0.9917], ["S", 0.6663, 0.0075, 0.121], ["O", 0.0541, 0.5354, 0.2959], ["O", 0.0364, 0.5606, 0.8179], ["O", 0.4153, 0.6603, 0.7764], ["O", 0.743, 0.8061, 0.751], ["Al", 0.4745, 0.9573, 0.8419], ["O", 0.967, 0.9234, 0.6827], ["Al", 0.8832, 0.8255, 0.8007], ["O", 0.7664, 0.6679, 0.4424], ["Al", 0.3678, 0.7682, 0.7407], ["O", 0.7739, 0.7411, 0.8577], ["O", 0.7768, 0.7282, 0.3253], ["O", 0.1255, 0.4538, 0.39], ["O", 0.8204, 0.0399, 0.6464], ["Al", 0.8225, 0.0963, 0.8124], ["Al", 0.2156, 0.1817, 0.5544], ["Al", 0.0738, 0.4902, 0.454], ["Al", 0.3111, 0.8276, 0.4423], ["O", 0.9923, 0.9258, 0.3985], ["Al", 0.8601, 0.5793, 0.7065], ["O", 0.4164, 0.7989, 0.8728], ["Al", 0.2782, 0.9879, 0.6016], ["O", 0.8168, 0.5221, 0.3615], ["O", 0.8695, 0.4032, 0.5955], ["O", 0.6918, 0.0456, 0.4076], ["O", 0.8683, 0.1255, 0.5301], ["O", 0.0595, 0.865, 0.8364], ["Al", 0.805, 0.5183, 0.5858], ["O", 0.7635, 0.0749, 0.7435], ["O", 0.3826, 0.7485, 0.6727], ["O", 0.0981, 0.0877, 0.4989], ["Zn", 0.0826, 0.7272, 0.5307], ["O", 0.0901, 0.4021, 0.5122], ["Al", 0.2112, 0.0397, 0.8325], ["Al", 0.3957, 0.3875, 0.8495], ["Al", 0.6842, 0.5306, 0.3184], ["Al", 0.4005, 0.646, 0.8492], ["O", 0.4629, 0.3025, 0.889], ["O", 0.3431, 0.4625, 0.4493], ["O", 0.5296, 0.1735, 0.4164], ["Al", 0.4521, 0.4727, 0.4999], ["O", 0.2837, 0.3956, 0.3392], ["O", 0.9647, 0.9526, 0.2581], ["O", 0.5293, 0.3827, 0.3553], ["O", 0.8768, 0.6483, 0.6399], ["Al", 0.8161, 0.9589, 0.7066], ["Al", 0.7765, 0.7362, 0.5096], ["O", 0.6127, 0.8895, 0.571], ["Al", 0.3386, 0.0023, 0.7439], ["Al", 0.395, 0.3522, 0.3039], ["O", 0.1232, 0.6371, 0.6035], ["O", 0.2989, 0.7809, 0.258], ["O", 0.5349, 0.507, 0.2724], ["O", 0.8676, 0.6401, 0.532], ["Zn", 0.0446, 0.9146, 0.322], ["O", 0.0352, 0.272, 0.2961], ["O", 0.1029, 0.8813, 0.5819], ["O", 0.9583, 0.4829, 0.7069], ["O", 0.8888, 0.4182, 0.4647], ["O", 0.2029, 0.0451, 0.7594], ["Al", 0.5042, 0.6428, 0.2543], ["Al", 0.1208, 0.7145, 0.2744], ["O", 0.8026, 0.0, 0.324], ["Al", 0.6372, 0.1268, 0.7615], ["O", 0.6166, 0.4108, 0.5906], ["Al", 0.7787, 0.8588, 0.2762], ["O", 0.8379, 0.8514, 0.5711], ["Al", 0.1547, 0.0243, 0.4376], ["Zn", 0.5654, 0.6259, 0.7513], ["Al", 0.1452, 0.0604, 0.692], ["O", 0.2705, 0.1982, 0.4118], ["O", 0.9838, 0.709, 0.2369], ["Al", 0.5328, 0.2625, 0.5423], ["O", 0.238, 0.9343, 0.4573], ["O", 0.6143, 0.1607, 0.5414], ["Al", 0.1688, 0.4565, 0.3137], ["O", 0.937, 0.0237, 0.8062], ["Al", 0.9427, 0.0861, 0.4731], ["Al", 0.0736, 0.7277, 0.7986], ["O", 0.1561, 0.1528, 0.6236], ["Al", 0.9356, 0.411, 0.7802], ["O", 0.3547, 0.143, 0.5605], ["O", 0.6737, 0.4695, 0.7031], ["O", 0.5196, 0.3581, 0.4844], ["Al", 0.6115, 0.9095, 0.3433], ["O", 0.5097, 0.5799, 0.8717], ["O", 0.2207, 0.2109, 0.8386], ["Al", 0.799, 0.9915, 0.5802], ["O", 0.6856, 0.7372, 0.2179], ["Zn", 0.8126, 0.5247, 0.4395], ["Al", 0.2111, 0.3134, 0.6622], ["O", 0.6624, 0.0791, 0.8376], ["O", 0.3599, 0.0231, 0.836], ["Al", 0.9083, 0.1755, 0.3484], ["O", 0.5973, 0.6476, 0.643], ["Zn", 0.8529, 0.2938, 0.5275], ["O", 0.7596, 0.4535, 0.2655], ["Al", 0.3039, 0.7315, 0.6116], ["O", 0.9173, 0.6961, 0.7615], ["Al", 0.0194, 0.4753, 0.6381], ["O", 0.377, 0.8152, 0.3783], ["Zn", 0.1034, 0.1548, 0.2618], ["Al", 0.7961, 0.7999, 0.3948], ["Al", 0.9461, 0.8288, 0.6197], ["O", 0.6226, 0.7892, 0.3929], ["Al", 0.0898, 0.1972, 0.792], ["O", 0.7935, 0.904, 0.4708], ["Al", 0.874, 0.4379, 0.3167], ["O", 0.3144, 0.3697, 0.5522], ["O", 0.1803, 0.8595, 0.323], ["O", 0.1367, 0.4062, 0.6297], ["O", 0.7455, 0.3238, 0.7777], ["O", 0.4805, 0.9472, 0.7627], ["Al", 0.3582, 0.8915, 0.3178], ["O", 0.5837, 0.8081, 0.284], ["O", 0.589, 0.6368, 0.5267], ["O", 0.2776, 0.0088, 0.672], ["O", 0.9765, 0.2755, 0.8058], ["O", 0.8072, 0.2662, 0.3434], ["Al", 0.5937, 0.3508, 0.7593], ["O", 0.5405, 0.0251, 0.3194], ["Al", 0.5572, 0.4732, 0.6495], ["Al", 0.2188, 0.4611, 0.5607], ["O", 0.1669, 0.6716, 0.4723], ["Al", 0.5253, 0.9766, 0.5432], ["O", 0.0068, 0.1894, 0.4122], ["O", 0.3668, 0.9003, 0.5812], ["O", 0.2258, 0.8011, 0.756], ["O", 0.5065, 0.1731, 0.7396], ["O", 0.4777, 0.8817, 0.4808], ["O", 0.3619, 0.6337, 0.5718], ["Al", 0.6282, 0.8935, 0.4481], ["O", 0.5024, 0.4313, 0.7861], ["Al", 0.6355, 0.1503, 0.3731], ["O", 0.1223, 0.2127, 0.7211], ["Al", 0.4589, 0.2794, 0.4153], ["O", 0.3874, 0.3823, 0.6716], ["O", 0.2902, 0.2038, 0.2663], ["O", 0.3167, 0.5715, 0.2613], ["Al", 0.5451, 0.7055, 0.5863], ["Al", 0.2107, 0.3411, 0.406], ["O", 0.2684, 0.4638, 0.8572], ["H", 0.3113, 0.6701, 0.256], ["H", 0.8147, 0.5222, 0.2373], ["H", 0.7219, 0.6864, 0.1979], ["H", 0.9868, 0.7971, 0.2286], ["H", 0.1679, 0.4242, 0.8557], ["H", 0.6148, 0.6365, 0.8679], ["H", 0.5493, 0.3604, 0.9084], ["H", 0.8239, 0.746, 0.891]]}, "structure_after_r2scan": {"lattice_angstrom": [[10.97, 0.0, 0.0], [-5.485, 9.5, 0.0], [0.0, 0.0, 24.222]], "sites_fractional": [["W", 0.21, 0.7317, 0.0454], ["S", 0.8757, 0.397, 0.9813], ["S", 0.8769, 0.3986, 0.1111], ["W", 0.3762, 0.065, 0.0467], ["S", 0.0429, 0.7312, 0.9805], ["S", 0.0442, 0.7319, 0.11], ["W", 0.2092, 0.2307, 0.0463], ["S", 0.8759, 0.8981, 0.9815], ["S", 0.8766, 0.8974, 0.111], ["W", 0.376, 0.5646, 0.0456], ["S", 0.0424, 0.2306, 0.9815], ["S", 0.043, 0.2315, 0.1112], ["W", 0.5423, 0.8983, 0.0465], ["S", 0.2092, 0.5641, 0.9807], ["S", 0.2099, 0.5654, 0.1105], ["W", 0.5424, 0.3969, 0.0464], ["S", 0.21, 0.0646, 0.9811], ["S", 0.2086, 0.064, 0.1112], ["W", 0.7093, 0.7315, 0.0463], ["S", 0.3755, 0.3964, 0.9816], ["S", 0.3759, 0.3982, 0.111], ["W", 0.876, 0.0642, 0.0466], ["S", 0.5437, 0.733, 0.9817], ["S", 0.5409, 0.7307, 0.1106], ["W", 0.7096, 0.2311, 0.0467], ["S", 0.3772, 0.9004, 0.9817], ["S", 0.3751, 0.8974, 0.1113], ["W", 0.8772, 0.5646, 0.0458], ["S", 0.5431, 0.2303, 0.9817], ["S", 0.543, 0.2314, 0.1116], ["W", 0.0429, 0.8978, 0.0457], ["S", 0.7091, 0.564, 0.9816], ["S", 0.7104, 0.5641, 0.1106], ["W", 0.0428, 0.3979, 0.0461], ["S", 0.7094, 0.0645, 0.9818], ["S", 0.7094, 0.0641, 0.1115], ["O", 0.0443, 0.5172, 0.2984], ["O", 0.0279, 0.556, 0.8219], ["O", 0.4098, 0.659, 0.7741], ["O", 0.7361, 0.8064, 0.7523], ["Al", 0.4643, 0.9444, 0.844], ["O", 0.9601, 0.9153, 0.6872], ["Al", 0.8713, 0.8167, 0.8014], ["O", 0.7434, 0.6467, 0.4469], ["Al", 0.3604, 0.7662, 0.7403], ["O", 0.7593, 0.7306, 0.8582], ["O", 0.7689, 0.7134, 0.3289], ["O", 0.1129, 0.4364, 0.3934], ["O", 0.813, 0.0328, 0.6488], ["Al", 0.8137, 0.0889, 0.8154], ["Al", 0.2007, 0.1662, 0.5581], ["Al", 0.059, 0.473, 0.4572], ["Al", 0.2971, 0.8104, 0.4464], ["O", 0.9767, 0.9051, 0.4032], ["Al", 0.8466, 0.5619, 0.7108], ["O", 0.4073, 0.7827, 0.8726], ["Al", 0.2665, 0.9751, 0.6045], ["O", 0.8113, 0.5099, 0.3662], ["O", 0.8593, 0.3902, 0.5997], ["O", 0.6795, 0.0288, 0.4101], ["O", 0.8505, 0.1069, 0.5326], ["O", 0.0463, 0.8553, 0.8381], ["Al", 0.798, 0.5076, 0.5894], ["O", 0.7578, 0.0746, 0.7463], ["O", 0.3856, 0.7496, 0.6725], ["O", 0.0826, 0.0704, 0.5026], ["Zn", 0.0743, 0.7306, 0.5284], ["O", 0.0763, 0.3845, 0.515], ["Al", 0.2005, 0.0266, 0.8353], ["Al", 0.3927, 0.3825, 0.8384], ["Al", 0.6759, 0.5148, 0.3234], ["Al", 0.3902, 0.6325, 0.8451], ["O", 0.5194, 0.3153, 0.8489], ["O", 0.3365, 0.4481, 0.4514], ["O", 0.5108, 0.1503, 0.4192], ["Al", 0.4403, 0.457, 0.504], ["O", 0.2744, 0.3799, 0.3428], ["O", 0.9536, 0.9327, 0.2614], ["O", 0.5208, 0.3671, 0.3602], ["O", 0.8636, 0.6354, 0.6442], ["Al", 0.8143, 0.9612, 0.7105], ["Al", 0.7594, 0.718, 0.5146], ["O", 0.5981, 0.8716, 0.5761], ["Al", 0.3337, 0.9985, 0.7461], ["Al", 0.3874, 0.3369, 0.3085], ["O", 0.111, 0.6243, 0.6095], ["O", 0.2909, 0.7639, 0.2599], ["O", 0.528, 0.4927, 0.2776], ["O", 0.8578, 0.6273, 0.5345], ["Zn", 0.0197, 0.8799, 0.3262], ["O", 0.0254, 0.2534, 0.2998], ["O", 0.0902, 0.8688, 0.5859], ["O", 0.9499, 0.4709, 0.7115], ["O", 0.8739, 0.4002, 0.4681], ["O", 0.1976, 0.0372, 0.7629], ["Al", 0.4958, 0.626, 0.2585], ["Al", 0.1115, 0.6952, 0.2739], ["O", 0.7927, 0.985, 0.3263], ["Al", 0.6305, 0.1261, 0.7656], ["O", 0.6089, 0.3974, 0.5942], ["Al", 0.7681, 0.8428, 0.2785], ["O", 0.822, 0.8332, 0.5766], ["Al", 0.1395, 0.0073, 0.4417], ["Zn", 0.5548, 0.631, 0.738], ["Al", 0.1382, 0.0518, 0.696], ["O", 0.2583, 0.1805, 0.4159], ["O", 0.9763, 0.6861, 0.2336], ["Al", 0.5213, 0.2483, 0.5469], ["O", 0.2148, 0.91, 0.4641], ["O", 0.6008, 0.1445, 0.5459], ["Al", 0.158, 0.438, 0.3166], ["O", 0.9312, 0.0195, 0.8094], ["Al", 0.9278, 0.0692, 0.4764], ["Al", 0.0639, 0.7203, 0.8], ["O", 0.1368, 0.1361, 0.6263], ["Al", 0.9278, 0.4033, 0.7857], ["O", 0.3414, 0.1297, 0.5634], ["O", 0.6635, 0.4488, 0.7078], ["O", 0.509, 0.3426, 0.4882], ["Al", 0.6037, 0.8959, 0.3458], ["O", 0.493, 0.5591, 0.8715], ["O", 0.2224, 0.2042, 0.8423], ["Al", 0.7848, 0.9752, 0.5839], ["O", 0.6722, 0.7214, 0.2185], ["Zn", 0.7995, 0.5101, 0.445], ["Al", 0.1966, 0.2976, 0.6646], ["O", 0.6518, 0.0671, 0.8409], ["O", 0.3464, 0.0067, 0.8429], ["Al", 0.8972, 0.1597, 0.3518], ["O", 0.5752, 0.6234, 0.6522], ["Zn", 0.8435, 0.2802, 0.5324], ["O", 0.7487, 0.4365, 0.2708], ["Al", 0.2905, 0.7185, 0.6141], ["O", 0.9058, 0.686, 0.7635], ["Al", 0.0086, 0.4623, 0.6427], ["O", 0.3595, 0.7978, 0.3822], ["Zn", 0.095, 0.1325, 0.269], ["Al", 0.781, 0.7818, 0.3995], ["Al", 0.9355, 0.8169, 0.6251], ["O", 0.6099, 0.7739, 0.3957], ["Al", 0.0856, 0.1977, 0.7975], ["O", 0.7785, 0.8855, 0.4748], ["Al", 0.8657, 0.4229, 0.3213], ["O", 0.2982, 0.3535, 0.5538], ["O", 0.1636, 0.8361, 0.3238], ["O", 0.1243, 0.3921, 0.6328], ["O", 0.7397, 0.318, 0.7836], ["O", 0.4717, 0.943, 0.765], ["Al", 0.3441, 0.8716, 0.3206], ["O", 0.5749, 0.791, 0.2875], ["O", 0.5745, 0.6174, 0.5348], ["O", 0.2716, 0.0024, 0.6745], ["O", 0.9658, 0.2668, 0.8111], ["O", 0.7947, 0.2494, 0.347], ["Al", 0.5788, 0.3455, 0.7707], ["O", 0.5274, 0.0061, 0.3225], ["Al", 0.5447, 0.447, 0.6555], ["Al", 0.2047, 0.4461, 0.5639], ["O", 0.1539, 0.6538, 0.476], ["Al", 0.5132, 0.9606, 0.5472], ["O", 0.9944, 0.1717, 0.4155], ["O", 0.3516, 0.8854, 0.5826], ["O", 0.2168, 0.7943, 0.7569], ["O", 0.4971, 0.169, 0.7455], ["O", 0.4655, 0.8665, 0.4842], ["O", 0.3475, 0.6178, 0.5756], ["Al", 0.6144, 0.8774, 0.451], ["O", 0.4764, 0.4369, 0.7729], ["Al", 0.6216, 0.133, 0.3761], ["O", 0.1146, 0.2041, 0.7256], ["Al", 0.4469, 0.2624, 0.4199], ["O", 0.37, 0.351, 0.6673], ["O", 0.2836, 0.1887, 0.2707], ["O", 0.3077, 0.5528, 0.2631], ["Al", 0.5285, 0.6875, 0.594], ["Al", 0.2005, 0.3267, 0.4096], ["O", 0.2514, 0.4482, 0.8426], ["H", 0.3017, 0.6491, 0.258], ["H", 0.7986, 0.4991, 0.2402], ["H", 0.7091, 0.672, 0.1978], ["H", 0.9756, 0.7734, 0.2276], ["H", 0.174, 0.4137, 0.8681], ["H", 0.5986, 0.6195, 0.8695], ["H", 0.5895, 0.3634, 0.8775], ["H", 0.8141, 0.7403, 0.8906]]}, "definitions": "The barrier for holes is the channel's valence edge less the insulator's, and that for electrons is the insulator's conduction edge less the channel's. By our own rule, the glass's valence edge passes over one filled level for every 20 anions, which in oxides usually puts it 0.2 to 0.7 eV under the highest, and with nitrogen can put it further. Its conduction edge passes over up to as many empty levels that are spread over fewer than ten atoms.", "run_times": ["r²SCAN and HSE06 on the channel in our DFT code, 2 runs (3 to 12 atoms): 22 to 28 s each on 16 vCPUs (AMD EPYC, Intel Xeon).", "melt, quench and vibrations of the glass with PET-MAD, 6 runs (125 atoms): 2,875 to 2,987 s each on 4 vCPUs (AMD EPYC).", "r²SCAN relaxation of the glass in our DFT code, 6 runs (125 atoms): 141 to 419 s each on 16 vCPUs (AMD EPYC, Intel Xeon).", "levels of the glass in our DFT code, once with HSE06 and twice with dielectric-dependent PBE0, 6 runs (125 atoms): 167 to 326 s each on 16 vCPUs (AMD EPYC, Intel Xeon).", "melt and quench of the film with PET-MAD, 16 runs (149 atoms): 845 to 3,243 s each on 4 vCPUs (AMD EPYC, Intel Xeon).", "relaxation of the sheet on the film with PET-MAD and D3, 16 runs (185 atoms): 452 to 925 s each on 4 vCPUs (AMD EPYC).", "r²SCAN+rVV10 relaxation of the stack in our DFT code, 16 runs (185 atoms): 41 to 260 s each on 16 vCPUs (AMD EPYC, Intel Xeon)."]}